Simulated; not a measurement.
{"formula": "LaAu4In2", "space_group": "I4/mmm", "property": "orbital make-up of the electronic states", "method": {"name": "r²SCAN, with Löwdin's projections of the states", "program": "our DFT code", "known_error": "In our tests on 61 crystals, our DFT code and VASP agreed within 0.05 eV on a centre and 1 point on a share nine times in ten, but another choice of orbitals often changes a share by 10 to 60% of itself, and typically moves a centre by 0.1 eV, or by 0.3 for an early metal's d and 0.7 for a metal's p."}, "notes": ["Our DFT code projects the states on free atoms' orbitals, made orthogonal by Löwdin's method, and our own script averages over energy, so counts and shares are approximate.", "A shell's centre is the mean energy of the middle 80% of its filled states, over all its element's atoms, and its marks are the means around their 10% and 90% points. Its count includes its share of the bonds, so a formally empty shell has one too.", "Energies are from the Fermi level, and states are counted down to −12 eV, or −17 for La 5d, In 5s and In 5p. A shell may have gaps between its marks, so its centre is a mean and needn't be a level. Weight in a distant band can pull a mark far out, and the centre too.", "Densities of states are of both spins, and are converged to about 5%, except beside narrow peaks and in dips. Those at the Fermi level are averaged over about 0.1 eV, so beside a steep edge they take in its tail.", "The rest of the states lies in shells that aren't named, such as most elements' outer s, or in no orbital, as between the atoms. Most metals' empty p shells aren't projected on, so their neighbours' counts and shares take in part of that weight.", "The d shell of La is wide enough to take in part of the neighbours' states, so its weight in the filled states and at the Fermi level can be too high.", "The f shell of La is empty in the free atom, so its count is mixed in from other states, and its weight in the filled states and at the Fermi level depends much on the projection.", "These states are calculated without spin–orbit coupling, which would split Au 5d and In 5p."], "values": {"filled_shells": {"La 5d": {"electrons_per_atom": 2.2, "centre_eV": -3.07, "lower_mark_eV": -6.7, "upper_mark_eV": -0.4}, "La 4f": {"electrons_per_atom": 0.2, "centre_eV": -2.56, "lower_mark_eV": -5.7, "upper_mark_eV": -0.2}, "Au 5d": {"electrons_per_atom": 9.6, "centre_eV": -4.96, "lower_mark_eV": -6.2, "upper_mark_eV": -3.5}, "In 5s": {"electrons_per_atom": 1.1, "centre_eV": -6.58, "lower_mark_eV": -9.4, "upper_mark_eV": -1.6}, "In 5p": {"electrons_per_atom": 2.4, "centre_eV": -4.05, "lower_mark_eV": -7.7, "upper_mark_eV": -0.6}}, "states_at_the_fermi_level_per_eV_per_atom": 0.29, "mean_states_per_eV_per_atom_in_ranges_from_the_fermi_level": {"−1.5 to 0 eV": 0.33, "−0.3 to 0 eV": 0.32, "0 to 0.3 eV": 0.33, "0 to 1.5 eV": 0.42}, "shares_at_the_fermi_level_percent": {"In 5p": 32, "La 5d": 25, "Au 5d": 11, "La 4f": 4, "In 5s": 3, "the rest": 24}, "states_at_the_fermi_level_per_eV_per_atom_of_its_element": {"La 5d": 0.52, "La 4f": 0.089, "Au 5d": 0.058, "In 5s": 0.029, "In 5p": 0.33}}, "structure": {"cell": {"a": 7.19, "c": 5.731}, "sites": [["La", "2a", 0, 0, 0], ["Au", "8h", 0.3053, 0.3053, 0], ["In", "4d", 0, 0.5, 0.25]], "relaxed_in": "r²SCAN", "starting_structure": "a calculated one from the Alexandria database"}, "ground_state": {"method": "r²SCAN", "program": "our DFT code", "energy_above_hull_meV_per_atom": 18, "magnetic_order": "none"}, "notes_on_the_results": {"notes": ["Within 1.5 eV of the Fermi level the density of states, per eV and atom and averaged over about 0.1 eV, is highest (0.86) at the upper end of that range. Within 1.5 eV of the Fermi level it is lowest (0.24) at −1.35 eV."]}, "run_times": {"this_property": ["Our DFT code, r²SCAN single point with density of states (7 atoms, 8×8×8 k-mesh, 15×15×15 k-mesh for the density of states): 21 s on 16 vCPUs (AMD EPYC)."]}}